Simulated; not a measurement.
{"formula": "Sr2FeSbO6", "space_group": "P2_1/c", "property": "orbital make-up of the electronic states", "method": {"name": "r²SCAN+U (U = 2.5 eV on Fe), with Löwdin's projections of the states", "program": "our DFT code", "known_error": "In our tests on eleven compounds of Cr to Ni, VASP's U, which acts on other orbitals than our DFT code's, gave the d states 1 to 9 points more of the valence edge, in one made the lowest empty state another band's, and moved the d states' centre up by up to 0.4 eV and the anion's p down by up to 0.6 in the five where those were compared, while another choice of orbitals often changes a share by 10 to 60% of itself."}, "notes": ["Our DFT code projects the states on free atoms' orbitals, made orthogonal by Löwdin's method, and our own script averages over energy, so counts and shares are approximate.", "A shell's centre is the mean energy of the middle 80% of its filled states, over all its element's atoms, and its marks are the means around their 10% and 90% points. Its count includes its share of the bonds, so a formally empty shell has one too.", "What a shell has below the lowest energy that is counted, as in the 2s bands of N, O and F, is left out, so its count can be short.", "Energies are from the valence-band top, and states are counted down to −12 eV, or −17 for Sb 5s. A shell may have gaps between its marks, so its centre is a mean and needn't be a level. Weight in a distant band can pull a mark far out, and the centre too.", "The U lowers the filled states of the shell that it acts on and raises the empty ones, so these figures depend on its size.", "The shares of the highest filled and the lowest empty state are means over any states that are degenerate with them. Those within 0.3 eV can differ, since a flatter band nearby can outweigh that state.", "The rest of the states lies in shells that aren't named, such as most elements' outer s, or in no orbital, as between the atoms. Most metals' empty p shells aren't projected on, so their neighbours' counts and shares take in part of that weight.", "The empty d shell of Sr is projected on for the shares, and not for the counts.", "The d shell of Sr is wide enough to take in part of the neighbours' states, so its weight in the filled states can be too high.", "These states are calculated without spin–orbit coupling, which would split Sb 5p.", "The remaining notes are on the crystal's structure and ground state.", "In our tests on oxides, the gap in r²SCAN with a U missed measured ones by 0.5 eV on average, and was about as often too wide as too narrow.", "r²SCAN+U can choose the wrong magnetic order, or give one to a crystal that really has none."], "values": {"filled_shells": {"Fe 3d": {"electrons_per_atom": 5.6, "centre_eV": -5.75, "lower_mark_eV": -7.1, "upper_mark_eV": -1.9}, "Sb 5s": {"electrons_per_atom": 0.6, "centre_eV": -8.27, "lower_mark_eV": -8.8, "upper_mark_eV": -5.4}, "Sb 5p": {"electrons_per_atom": 1.0, "centre_eV": -4.78, "lower_mark_eV": -6.4, "upper_mark_eV": -2.3}, "O 2p": {"electrons_per_atom": 5.2, "centre_eV": -2.27, "lower_mark_eV": -5.5, "upper_mark_eV": -0.7}}, "shares_within_0.3_eV_of_the_valence_band_top_percent": {"O 2p": 83, "Fe 3d": 13, "Sr 4d": 1, "the rest": 3}, "shares_within_0.3_eV_of_the_conduction_band_bottom_percent": {"Fe 3d": 87, "O 2p": 9, "Sr 4d": 1, "Sb 5s": 1, "the rest": 1}, "shares_of_the_highest_filled_state_percent": {"O 2p": 80, "Fe 3d": 17, "the rest": 3}, "shares_of_the_lowest_empty_state_percent": {"Fe 3d": 71, "Sb 5s": 12, "O 2p": 11, "the rest": 6}}, "structure": {"cell": {"a": 5.629, "b": 5.601, "c": 9.712, "beta": 125.43}, "sites": [["Sr", "4e", 0.2474, 0.0091, 0.7498], ["Fe", "2a", 0, 0, 0], ["Sb", "2d", 0.5, 0, 0.5], ["O", "4e", 0.2129, 0.2341, 0.4742], ["O", "4e", 0.2407, 0.738, 0.4742], ["O", "4e", 0.3019, 0.0032, 0.2523]], "relaxed_in": "r²SCAN+U (U = 2.5 eV on Fe)", "starting_structure": "a calculated one from the Alexandria database"}, "ground_state": {"method": "r²SCAN+U", "program": "our DFT code", "energy_above_hull_meV_per_atom": 0, "magnetic_order": "antiferromagnetic"}, "run_times": {"this_property": ["Our DFT code, r²SCAN+U single point with density of states, 2 runs (40 atoms, 4×4×4 k-mesh, 7×7×7 k-mesh for the density of states, spin-polarised): 8.0 to 8.2 min each on 16 vCPUs (AMD EPYC).", "Of these, the runs added for the analysis of the shells (methods run: r²SCAN+U) used 2.1 vCPU-hours.", "Of these, the runs added for the analysis of the band edges (methods run: r²SCAN+U) used 2.2 vCPU-hours.", "A calculation may also rest on runs that weren't added for it."]}}